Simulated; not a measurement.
{"formula": "Nb3Au", "space_group": "Pm-3n", "property": "magnetic moments under pressure", "method": {"name": "r²SCAN, from cells of slightly less and more volume with the shape and atoms relaxed, at 0 K", "program": "dft", "known_error": "In our tests of r²SCAN on three strongly magnetic metals, the net moment's fall with pressure was within 12% of the measured one in two of them, but three times too small in YFe₂, and in 29 crystals whose d ln m/d ln V was 1 or more, another meta-GGA found no magnetic order in half, and typically differed by a factor of two in the rest."}, "notes": ["The values leave out spin–orbit coupling."], "caution": "Some of these results are doubtful; see the notes after them.", "structure": {"cell": {"a": 5.218}, "sites": [["Nb", "6c", 0.25, 0, 0.5], ["Au", "2a", 0, 0, 0]], "relaxed_in": "r²SCAN", "starting_structure": "a measured one from the Crystallography Open Database"}, "values": {"log_moment_slope_with_log_volume": null, "hydrostatic_bulk_modulus_GPa": 191}, "ground_state": {"method": "r²SCAN", "program": "dft", "energy_above_hull_meV_per_atom": 6, "magnetic_order": "ferromagnetic", "kind_of_order_is_decided_in_this_method": false}, "notes_on_the_results": {"notes": ["With 2% less and more volume (steps of 0.02 in ln V), and the shape and atoms relaxed, in the same magnetic order, the pressure changes by +3.96 and −3.67 GPa, which is a bulk modulus of 191 GPa.", "The integral of the spin density's size, which is 0.17 μB per atom, changes by −26.25% when squeezed and by +13.58% when stretched. Those make no single slope, as where the spin state changes. The squeezed side alone gives a d ln m/d ln V of 13.12 and the stretched side 6.79, and neither counts as a result.", "Its elastic constants didn't settle whether the structure is mechanically stable, and these results are for it with its symmetry kept.", "The remaining notes are on the crystal's structure and ground state.", "The magnetic order is undecided, since the lowest states are too close to rank with confidence. DFT often gives a metal weak moments that the real one lacks, so this one's may not be real."]}, "run_times": {"this_property": ["r²SCAN relaxation in a fixed cell, 3 runs (8 atoms, 686 k-points, spin-polarised, 1 step): 10 to 22 s each on 16 vCPUs, summing to 44 s."]}}